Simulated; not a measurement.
{"formula": "Pb4Zr3TiO12", "space_group": "I4mm", "property": "surface energy and band edges", "of": {"face": "(0 0 1)", "terminations": ["half a plane of Pb, with 3 O at 0.48 Å beneath it as cut", "half a plane of Pb, with 8 O at 1.51 Å beneath it as cut"]}, "method": {"name": "r²SCAN on a slab", "program": "dft"}, "notes": ["The cut leaves half of one plane on each side, and a face that ends in a whole plane can have very different values.", "The slab's two sides differ, so its energy and stress are their means, and any pair of numbers is in the order of the terminations.", "The slab is bare and stoichiometric. A learned potential (PET-OMat) chose its cut.", "The values leave out spin–orbit coupling.", "The remaining notes are on the crystal's structure and ground state.", "The gap in r²SCAN is typically 20 to 30% too narrow, by our tests.", "With spin–orbit coupling a gap in r²SCAN is usually too narrow, so it needn't be nearer the real one than the gap without."], "caution": "Some of these results are doubtful; see the notes after them.", "structure": {"cell": {"a": 8.148, "c": 8.56}, "sites": [["Pb", "8c", 0.2385, 0.2385, 0], ["Zr", "2a", 0, 0, 0.2901], ["Zr", "4b", 0, 0.5, 0.2836], ["Ti", "2a", 0, 0, 0.774], ["O", "2a", 0, 0, 0.0598], ["O", "2a", 0, 0, 0.57], ["O", "4b", 0, 0.5, 0.0535], ["O", "8d", 0.2405, 0, 0.8204], ["O", "8d", 0.2511, 0, 0.3276]], "relaxed_in": "r²SCAN", "starting_structure": "an ordered model of a disordered alloy, made by putting other elements into a structure from the Materials Project or the Crystallography Open Database and relaxing it with the learned potential PET-OMat", "slab": {"atoms": 100, "thickness_A": 21.4, "surface_cell": {"a": 8.15, "b": 8.15, "gamma": 90.0}}}, "values": {"mean_surface_energy_J_per_m2": null, "ionisation_energy_eV": null, "electron_affinity_eV": null}, "ground_state": {"method": "r²SCAN", "program": "dft", "energy_above_hull_meV_per_atom": 40, "magnetic_order": "none"}, "notes_on_the_results": {"notes": ["As cut, the slab has an electric field inside, from a polar cut or from charge that passes between its sides, and it wasn't relaxed. Another termination of this face needn't have one. Such a field tilts a slab's levels, and makes its energy depend on its thickness. So its figures are unreliable, and none is given as a value.", "The cut breaks 15.1 Pb–O (2.48 to 2.80 Å), 4.5 Zr–O (2.31 to 2.40 Å) and 1.5 Ti–O (2.45 Å) bonds per nm², besides 6.0 Pb–O (2.92 Å) contacts, for the two new faces together.", "The remaining notes are on the crystal's structure and ground state.", "Another structure of this formula, one from the Materials Project in space group Pm, lies 9 meV per atom below the crystal."], "on_the_method": {"known_error": "None applies, since it gives no value."}}, "run_times": {"this_property": ["The learned potential PET-OMat, first guess at the structure, which DFT may not use (20 atoms): 18 s on 4 vCPUs (Intel Xeon).", "The learned potential PET-OMat, screening and relaxations of candidate slabs, 5 runs (at most 128 atoms): from 3.0 min (1 face) to 14 min (12 faces) on 16 vCPUs, summing to 30 min.", "r²SCAN single point, 20 runs: from 14 s (60 atoms, 4 k-points, cell with vacuum) to 8.3 min (120 atoms, 28 k-points, cell with vacuum) on 16 vCPUs, summing to 48 min.", "r²SCAN single point, 6 runs: from 19 s (20 atoms, 54 k-points) to 56 s (40 atoms, 30 k-points) on 4 vCPUs (AMD EPYC), summing to 3.5 min.", "r²SCAN relaxation in a fixed cell, 6 runs (4 k-points, cell with vacuum): from 33 s (60 atoms, 7 steps) to 3.5 min (140 atoms, 10 steps) on 16 vCPUs (AMD EPYC), summing to 11 min.", "r²SCAN single point with band energies, 3 runs (cell with vacuum): from 2.5 min (100 atoms, 9 k-points, bands at 16 k-points) to 4.7 min (140 atoms, 6 k-points, bands at 17 k-points) on 16 vCPUs (AMD EPYC), summing to 9.9 min.", "r²SCAN single point with band energies, 2 runs (20 atoms, bands at 1 k-point): 13 s (3×3×3 k-mesh) and 16 s (32 k-points) on 4 vCPUs (AMD EPYC).", "HSE06 single point with band energies (20 atoms, 32 k-points, bands at 1 k-point): 26 s on 16 vCPUs (AMD EPYC).", "HSE06 single point, 2 runs (60 atoms, 4 k-points, cell with vacuum): 21 to 28 min each on 16 vCPUs (AMD EPYC).", "Together these used 40 vCPU-hours.", "These runs were for 7 cuts of its faces together."]}}